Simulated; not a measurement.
{"formula": "Mg2Pt3O8", "space_group": "C2/m", "property": "self-trapping of a carrier as a small polaron", "of": {"carrier": "hole"}, "method": {"name": "r²SCAN supercell at one k-point, searched from several distortions in PBEsol, with the carrier's self-interaction avoided by taking its energy from an orbital of the distorted, neutral cell and its forces from a run with a twentieth of it, and corrected for the cell's size", "program": "VASP 6.6.1, with our DFT code for the permittivities, and pydefect 0.10.1 for the correction", "known_error": "In 34 cases in oxides and halides, of which only three were free holes, it agreed with measurement on whether a carrier traps itself."}, "notes": ["Only a few of the crystal's bonds and sites were distorted, so a trap elsewhere isn't ruled out.", "The values leave out spin–orbit coupling.", "The remaining notes are on the crystal's structure and ground state.", "In our tests on compounds of Rh, Ir, Pd, Pt or Au with oxygen or a halogen, the gap in r²SCAN was typically 30 to 50% narrower than HSE06's, which may itself be too wide."], "caution": "Some of these results are doubtful; see the notes after them.", "values": {"trapping_energy_eV": 0.0}, "structure": {"cell": {"a": 9.634, "b": 6.03, "c": 5.297, "beta": 100.75}, "sites": [["Mg", "4i", 0.2976, 0, 0.9202], ["Pt", "2a", 0, 0, 0], ["Pt", "4h", 0, 0.2516, 0.5], ["O", "4i", 0.1046, 0, 0.3645], ["O", "4i", 0.3961, 0, 0.6274], ["O", "8j", 0.1224, 0.2276, 0.8574]], "relaxed_in": "r²SCAN", "starting_structure": "a calculated one from the Alexandria database"}, "ground_state": {"method": "r²SCAN", "program": "our DFT code", "energy_above_hull_meV_per_atom": 35, "magnetic_order": "none"}, "notes_on_the_results": {"notes": ["The supercell has 78 atoms, and its images lie 9.6 Å apart. In that cell, at one mean-value k-point, away from Γ, VASP relaxed six starting distortions with PBEsol, in which none bound the hole, and then the likeliest of them with r²SCAN. In r²SCAN, at that k-point, the undistorted cell's highest filled orbital is 51% on Pt and 49% on O, counting only what lies within spheres about the atoms.", "No self-trapped hole was found. Held on and around one O (one with 1 Mg and 2 Pt neighbours), it costs 0.08 eV more than a free hole at the valence-band top, and is on the verge of spreading out. So the trapping energy is given as 0, though that cost is within this method's error. A large polaron, wider than the cell, isn't ruled out.", "A starting distortion around a single atom was calculated for O and Pt, and for no other element. A lower state may have been missed, since the starting structures covered two of the three sites of O. Much of the valence-band top lies on Pt.", "The remaining notes are on the crystal's structure and ground state.", "Another structure of this formula, one built by analogy with a form of Ca₂Pt₃O₈, in space group R-3m, lies 8 meV per atom below the crystal."]}, "run_times": {"this_property": ["Our DFT code, r²SCAN single point (13 atoms, 72 k-points): 11 s on 4 vCPUs (Intel Xeon).", "Our DFT code, r²SCAN DFPT Γ-point phonons, permittivity and Born charges with their ground state (13 atoms, 5×5×5 k-mesh, further k-points of its own for the field's response): 51 s on 16 vCPUs (AMD EPYC).", "pydefect, finite-size charge corrections, 3 runs: 2 to 3 s each on 4 vCPUs (Intel Xeon), summing to 8 s."]}}